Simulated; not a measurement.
{"formula": "Cu2InSeS2", "space_group": "Cc", "property": "band gap", "method": {"name": "HSE06, without phonons or spin–orbit coupling, but for the values that name the coupling", "program": "dft", "known_error": "In our tests HSE06 closed several narrow gaps, of up to 0.3 eV, and an optical one of 0.75 eV. A zero can also be false where the real crystal has a lower symmetry."}, "notes": ["The calculation keeps the crystal's symmetry, so it could miss a gap that needs orbitals or charges to order, or atoms to pair."], "structure": {"cell": {"a": 6.768, "b": 11.642, "c": 6.7, "beta": 109.25}, "sites": [["Cu", "4a", 0, 0.08, 0], ["Cu", "4a", 0.0382, 0.2371, 0.504], ["In", "4a", 0.0371, 0.4038, 0.0251], ["Se", "4a", 0.3832, 0.0958, 0.115], ["S", "4a", 0.3897, 0.2669, 0.6448], ["S", "4a", 0.4232, 0.417, 0.1442]], "relaxed_in": "r²SCAN", "starting_structure": "a calculated one from the Open Quantum Materials Database"}, "values": {"band_gap_eV": 0.0, "band_gap_with_spin_orbit_eV": 0.0}, "ground_state": {"method": "r²SCAN", "program": "dft", "energy_above_hull_meV_per_atom": 5, "band_gap_eV": 0.0, "magnetic_order": "none"}, "notes_on_the_results": {"notes": ["When HSE06 is made self-consistent with spin–orbit coupling, there is still no gap."]}, "run_times": {"this_property": ["HSE06 single point with band energies (12 atoms, 4×4×4 k-mesh, bands at 5 k-points): 52 s on 16 vCPUs (AMD EPYC).", "HSE06 single point (12 atoms, 4×4×4 k-mesh): 34 s on 16 vCPUs (AMD EPYC).", "r²SCAN+SOC single point with band energies (12 atoms, 5×5×5 k-mesh, with a search for the band edges over many further k-points): 48 s on 16 vCPUs (AMD EPYC).", "HSE06+SOC single point with band energies (12 atoms, 4×4×4 k-mesh, bands at 2 k-points): 4.5 min on 32 vCPUs (AMD EPYC).", "Together these used 3.0 vCPU-hours."]}}